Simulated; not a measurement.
{"formula": "Ag2InGaTe2Se2", "space_group": "C2", "property": "infrared spectrum", "method": {"name": "r²SCAN+rVV10, from the harmonic vibrations at Γ and the Born charges, with the response to a field in r²SCAN", "program": "dft", "known_error": "In our tests of r²SCAN on 200 measured infrared and Raman lines of 41 crystals, half of the frequencies were within 1.6% and nine in ten within 7%, soft ones worst, but no intensity was compared with a measurement."}, "notes": ["By symmetry, the optical modes are 9A + 12B, seen in both Raman and infrared spectra.", "Only a few kinds of bond are examined in naming a mode's motion, so it may also stretch others.", "The lines are at their harmonic, transverse frequencies. Stability away from Γ wasn't calculated. Intensities are areas, averaged over directions and for a mole of the formula as it's written. A relative one has the largest as 100. Brackets give the direction of the field that is absorbed. Only the main shares of the kinetic energy are given.", "The values leave out spin–orbit coupling.", "The remaining notes are on the crystal's structure and ground state.", "r²SCAN+rVV10 puts Cu's and Ag's filled d levels too high, so such a compound's gap is typically 0.6 to 1.1 eV too narrow, and can close.", "With spin–orbit coupling a gap in r²SCAN+rVV10 is usually too narrow, so it needn't be nearer the real one than the gap without."], "caution": "Some of these results are doubtful; see the notes after them.", "values": {"infrared_active_lines": 21, "strongest_line_cm-1": 228, "its_intensity_km_per_mol": 214, "total_intensity_km_per_mol": 1134, "highest_polar_longitudinal_frequency_cm-1": 241, "lines": [{"frequency_cm-1": 17, "symmetry": "B (⊥ b)", "relative_intensity": 0, "raman_active": true, "kinetic_energy": "Ag 60%, Te 20%"}, {"frequency_cm-1": 23, "symmetry": "B (⊥ b)", "relative_intensity": 0, "raman_active": true, "kinetic_energy": "Ag 59%, Se 19%, Te 16%"}, {"frequency_cm-1": 47, "symmetry": "A (∥ b)", "relative_intensity": 0, "raman_active": true, "kinetic_energy": "Ag 42%, In 22%, Te 21%"}, {"frequency_cm-1": 53, "symmetry": "A (∥ b)", "relative_intensity": 0, "raman_active": true, "kinetic_energy": "Ag 67%, Te 16%"}, {"frequency_cm-1": 62, "symmetry": "B (⊥ b)", "relative_intensity": 0, "raman_active": true, "kinetic_energy": "Te 38%, Ag 25%, In 22%"}, {"frequency_cm-1": 64, "symmetry": "B (⊥ b)", "relative_intensity": 1, "raman_active": true, "kinetic_energy": "In 31%, Se 27%, Ag 21%"}, {"frequency_cm-1": 108, "symmetry": "B (⊥ b)", "relative_intensity": 14, "raman_active": true, "kinetic_energy": "Ag 60%, Te 20%"}, {"frequency_cm-1": 117, "symmetry": "B (⊥ b)", "relative_intensity": 12, "raman_active": true, "kinetic_energy": "Ag 51%, Se 23%"}, {"frequency_cm-1": 127, "symmetry": "A (∥ b)", "relative_intensity": 2, "raman_active": true, "kinetic_energy": "Te 47%, Ag 32%"}, {"frequency_cm-1": 132, "symmetry": "A (∥ b)", "relative_intensity": 17, "raman_active": true, "kinetic_energy": "Te 76%, Ag 19%"}, {"frequency_cm-1": 137, "symmetry": "B (⊥ b)", "relative_intensity": 12, "raman_active": true, "kinetic_energy": "Te 60%, Ag 40%"}, {"frequency_cm-1": 141, "symmetry": "A (∥ b)", "relative_intensity": 38, "raman_active": true, "kinetic_energy": "Se 79%"}, {"frequency_cm-1": 149, "symmetry": "A (∥ b)", "relative_intensity": 0, "raman_active": true, "kinetic_energy": "Se 48%, Te 36%"}, {"frequency_cm-1": 152, "symmetry": "B (⊥ b)", "relative_intensity": 22, "raman_active": true, "kinetic_energy": "Se 64%, Ag 31%"}, {"frequency_cm-1": 164, "symmetry": "A (∥ b)", "relative_intensity": 3, "raman_active": true, "kinetic_energy": "Te 51%, Se 39%"}, {"frequency_cm-1": 178, "symmetry": "B (⊥ b)", "relative_intensity": 49, "raman_active": true, "kinetic_energy": "In 52%, Te 46%"}, {"frequency_cm-1": 196, "symmetry": "A (∥ b)", "relative_intensity": 25, "raman_active": true, "kinetic_energy": "Se 57%, In 30%"}, {"frequency_cm-1": 197, "symmetry": "B (⊥ b)", "relative_intensity": 84, "raman_active": true, "kinetic_energy": "Se 61%, In 36%"}, {"frequency_cm-1": 211, "symmetry": "B (⊥ b)", "relative_intensity": 58, "raman_active": true, "kinetic_energy": "Ga 69%, Te 29%"}, {"frequency_cm-1": 218, "symmetry": "A (∥ b)", "relative_intensity": 93, "raman_active": true, "kinetic_energy": "Ga 52%, Se 40%", "motion": "stretches Ga–Se"}, {"frequency_cm-1": 228, "symmetry": "B (⊥ b)", "relative_intensity": 100, "raman_active": true, "kinetic_energy": "Ga 54%, Se 45%", "motion": "stretches Ga–Se"}]}, "structure": {"cell": {"a": 8.83, "b": 11.851, "c": 6.151, "beta": 134.28}, "sites": [["Ag", "2a", 0, 0, 0], ["Ag", "2b", 0, 0.7795, 0.5], ["In", "2a", 0, 0.5123, 0], ["Ga", "2b", 0, 0.2735, 0.5], ["Te", "4c", 0.2356, 0.1477, 0.4864], ["Se", "4c", 0.225, 0.3864, 0.9617]], "relaxed_in": "r²SCAN+rVV10", "starting_structure": "a calculated one from the Materials Project"}, "ground_state": {"method": "r²SCAN+rVV10", "program": "dft", "energy_above_hull_meV_per_atom": 24, "magnetic_order": "none"}, "notes_on_the_results": {"notes": ["The second strongest line, at 218 cm⁻¹, is 93% as strong as the strongest, so a small error could make them change places.", "The Born charges, as means over directions and each element's atoms, are 1.19 for Ag, 2.86 for In, 2.65 for Ga, −1.72 for Te and −2.22 for Se. A line's dipole needn't follow from the mean Born charges, since their principal values run from −2.50 to −1.23 for Te and from −3.08 to −1.53 for Se.", "The lowest vibration at Γ, at 17 cm⁻¹, is too near zero to tell whether the crystal would distort."]}, "run_times": {"this_property": ["r²SCAN+rVV10 finite-difference Γ-point phonons with their ground state (8 atoms, 180 k-points): 11 s on one H100 GPU.", "r²SCAN DFPT permittivity and Born charges with their ground state (8 atoms, 180 k-points, further k-points of its own for the field's response): 3.7 min on 16 vCPUs (AMD EPYC).", "Together these used 59 vCPU-minutes and 11 s of an H100."]}}